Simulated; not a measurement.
{"formula": "Pd4Au3Pb", "space_group": "I4/mmm", "property": "Mössbauer parameters", "of": {"nucleus": "197Au"}, "method": {"name": "r²SCAN", "program": "dft", "known_error": "Those of linear gold(I) were 11 to 38% too small, and those of square-planar gold(III) up to 1.9 mm/s off, most of all where the measured one is near zero."}, "notes": ["Spin–orbit coupling is left out, which can move the gradients at and beside Au and Pb. In our tests it moved some heavy elements' by next to nothing, and Bi's in Bi₂Se₃ by over half."], "caution": "Some of these results are doubtful; see the notes after them.", "values": {"sites": {"Au1": {"isomer_shift_mm_per_s": null, "quadrupole_splitting_mm_per_s": -1.57, "Vzz_1e21_V_per_m2": -14.8, "asymmetry": 0, "Vzz_axis": "along c"}, "Au2": {"isomer_shift_mm_per_s": null, "quadrupole_splitting_mm_per_s": 0.13, "Vzz_1e21_V_per_m2": 1.26, "asymmetry": 0, "Vzz_axis": "along c"}}}, "structure": {"cell": {"a": 4.268, "c": 14.844}, "sites": [["Pd", "8g", 0, 0.5, 0.1263], ["Au", "2a", 0, 0, 0], ["Au", "4e", 0, 0, 0.2484], ["Pb", "2b", 0, 0, 0.5]], "relaxed_in": "r²SCAN", "starting_structure": "a calculated one from the Alexandria database"}, "ground_state": {"method": "r²SCAN", "program": "dft", "energy_above_hull_meV_per_atom": 19, "magnetic_order": "none"}, "notes_on_the_results": {"notes": ["The parameters are for atoms at rest. Velocities are for the γ ray of 77.3 keV. The splitting has the sign of eQVzz, for the ground level's tabulated quadrupole moment Q of +547 mb (Stone, IAEA, INDC(NDS)-0833, 2021). A site's number counts its element's sites in the structure's order.", "At Au1 the isomer shift comes out as +0.85 mm/s.", "At Au2 the isomer shift comes out as +0.39 mm/s.", "At Au2, a coarser mesh of k-points changes the quadrupole splitting by 0.01 mm/s.", "By Löwdin's projections in the DFT code, Au1's d orbitals hold 9.72 electrons, and dxy + dx²−y² − (dxz + dyz)/2 − dz² is −0.03, with z along the axis of Vzz; Au2's d orbitals hold 9.76 electrons, and dxy + dx²−y² − (dxz + dyz)/2 − dz² is +0.01, with z along the axis of Vzz. These counts move charge from anions to cations, so they compare only between sites with like neighbours, and to about 0.03 electron. A positive imbalance makes Vzz more positive, but uneven p orbitals, which aren't counted, often outweigh it.", "The isomer shift is against a source in Pt, from the density at the nucleus by a straight line that is fitted to the measured shifts of 12 sites. It misses those by nearly a fifth of their range, so the shift isn't given as a value."]}, "run_times": {"this_property": ["r²SCAN single point with electric field gradients (8 atoms, 3,087 k-points): 91 s on 4 vCPUs (Intel Xeon).", "r²SCAN single point with electric field gradients on a coarser k-mesh as a check (8 atoms, 1,728 k-points): 40 s on 4 vCPUs (Intel Xeon).", "r²SCAN single point (8 atoms, 800 k-points): 43 s on 4 vCPUs (Intel Xeon).", "Together these used 12 vCPU-minutes."]}}